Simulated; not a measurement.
{"title": "On bare bixbyite Sc₂O₃(111), TiF₄ converts the oxide: one Sc atom leaves with F ligands, and the rest of the reagent stays", "sort": "conversion", "process": "A model of a step in thermal atomic layer etching. Materials and reagents are varied systematically, so this pair needn't be a known or workable etch.", "surface": "bare bixbyite Sc₂O₃(111). The reacting atom is one of the top Sc atoms, chosen for its low coordination. It starts with 5 O as neighbours.", "notation": "Each energy is that of its equation's right side less the left, so it's negative where energy is released. What isn't in square brackets is a gas.", "series": [{"series": "On oxides, TiF₄ converts the oxide: a metal atom leaves with F ligands, and the rest of the reagent stays", "what_changes": "the surface", "here": "bare bixbyite Sc₂O₃(111)"}, {"series": "On the (111) face of a bixbyite oxide, TiF₄ converts the oxide: a metal atom leaves with F ligands, and the rest of the reagent stays", "what_changes": "the compound", "here": "Sc₂O₃"}, {"series": "On bare bixbyite Sc₂O₃(111), a reagent converts the oxide: one Sc atom leaves with F ligands, and the rest of the reagent stays", "what_changes": "the reagent", "here": "TiF₄"}], "method": {"slab": "The slab was cut from the crystal, at r²SCAN+rVV10's lattice, as a stoichiometric and nonpolar one whose ending the learned potential PET-MAD chose. Both its sides were relaxed in r²SCAN+rVV10 before its lowest atoms were held. For this record DFT relaxed all but the 34 held atoms of the slab's 120 (Sc₄₈O₇₂), in a periodic cell of 13.88 by 13.88 Å at 60° (1.67 nm²) that is 27.5 Å high.", "dft": "Plane-wave PAW DFT in our DFT code, with a cutoff of 570 eV (around which the plane waves fade out), the Γ point alone, Gaussian smearing of 0.02 eV and a dipole correction. Each gas is one molecule in a box, at the same cutoff. Structures were converged on r²SCAN+rVV10's own forces, to 0.03 eV/Å unless a doubt says otherwise, by our optimiser, in which a learned potential only chooses the next point. Each energy is then a single point with a search for lower electronic states, magnetic ones included. The values in HSE06-D3(BJ), rev-vdW-DF2, RPBE and ωB97M-V are such single points on r²SCAN+rVV10's structures, and not those methods' own minima or saddles. RPBE has no dispersion term, so can put a state that dispersion binds, as it does a large adsorbed molecule, far too high.", "search": "Each changed surface was searched with the potential PET-MAD-S 1.6, learned from r²SCAN without spin, with D3(BJ) added, in 432 relaxations from random starts, short hot dynamics, ligands placed anew and hops of anions. Only forms in which every ligand is whole and bonded to some metal atom or the new centre, and no other metal atom has moved by over 1.6 Å, were counted. Those counts include a deeper search, from new starts and with more moves of anions, for the surface with 1 Ti in place of its Sc atom, and 1 F adsorbed. Molecules' shapes and spins were searched with the learned potential OrbMol-v2. DFT relaxed the lowest one or few of each, and its own lowest is given. A lower form may exist."}, "known_errors": ["This sort of step hasn't been checked against measurements on surfaces.", "A search with twice the effort and another seed led DFT to a form of one of the changed surfaces over 0.1 eV lower in 11 of 46 repeated cases (by up to 1.33 eV). Those repeats were made without any deeper search. On halides, slabs with 1.5 to 2.1 times the atoms changed 12 cases' energies by 0.076 eV on average (2.1% of their mean size), and by at most 0.22. VASP, on the same structures and where it found the same total moments, changed 26 cases' energies by 0.035 eV on average (1.3% of their mean size), and by at most 0.18. A finer k-mesh changed 24 cases' energies by 0.007 eV on average (0.2% of their mean size), and by at most 0.08.", "With two or more ligands on the atom, one search alone can miss a far lower form. ", "Molecules and crystals passed our check of the changes between like cases, against measured or tabulated enthalpies, which include the vibrations that these energies lack. r²SCAN+rVV10's mean errors, with their shares of the enthalpies' mean size, were 0.17 eV (5%) for 19 sublimations of halides, 0.10 eV (9%) for 13 gaseous dimers and adducts, 0.31 eV (33%) for 9 gas reactions that each exchange two to four F for Cl (half of it from InF₃ alone) and 0.33 eV (35%) for 4 reactions that form gaseous acetylacetonates. In the first two groups its values mostly lie above the enthalpies. On r²SCAN+rVV10's structures the four shares were 4, 8, 50 and 52% in HSE06-D3(BJ); 11, 10, 39 and 46% in rev-vdW-DF2; 43, 42, 41 and 53% in RPBE; 4, 5, 35 and 24% in ωB97M-V.", "Energies are electronic ones, extrapolated to no smearing, with no zero-point, thermal or entropy terms and no spin–orbit coupling. They hold for this slab and coverage, and the slab's size wasn't varied for this case.", "These are differences between minima. No barrier was calculated, nor any decomposition of the ligands, and each gas is the one written molecule, though some would condense or form larger ones.", "A conversion counts from the free reagent and the bare surface, so it includes the binding of all that stays. The merely adsorbed reagent may lie far lower, so a negative value doesn't show that the oxide is etched."], "values": [{"quantity": "energy of the conversion", "definition": "[the starting surface] + TiF₄ → [the surface with 1 Ti in place of its Sc atom, and 1 F adsorbed] + ScF₃", "eV": {"r²SCAN+rVV10": -0.11, "HSE06-D3(BJ)": -0.11, "rev-vdW-DF2": -0.08, "RPBE": -0.04, "ωB97M-V": -0.21}, "agreement": "The 4 methods with dispersion agree on the sign, and span 0.13 eV, or 118% of r²SCAN+rVV10's value. RPBE, without dispersion, has the same sign as r²SCAN+rVV10."}], "states": {"about": "All of these are r²SCAN+rVV10's, unless a key names another method. An atom's number is its place in the cell, and a bonded neighbour is any atom within about 1.3 times the sum of the covalent radii. A slab's gap and edges are those of the whole thin slab at its k-points, surface states and underside included, so they aren't the material's own. Where a molecule has no bound empty level, its LUMO is a state of its box. The dipole is the whole cell's, and is positive where its positive end is on top. Numbers differ from state to state. Positions are those of the reacting atom, its ligands and their bonded neighbours, or of the atoms around a vacancy, with the vacuum along +z.", "each": [{"state": "the starting surface", "formula": "Sc₄₈O₇₂", "bonded_neighbours_Å": {"Sc23": "O100 2.03, O74 2.04, O104 2.08, O101 2.09, O83 2.23"}, "bonds_that_tie_it_to_the_surface_Å": {"Sc23": [2.03, 2.04, 2.08, 2.09, 2.23]}, "bader_charges_e": {"Sc23": 2.08}, "gap_eV": {"r²SCAN+rVV10": 4.13, "HSE06-D3(BJ)": 5.11}, "band_edges_from_the_vacuum_eV": {"r²SCAN+rVV10": {"highest_filled": -6.4, "lowest_empty": -2.27}, "HSE06-D3(BJ)": {"highest_filled": -7.08, "lowest_empty": -1.97}}, "dipole_e_Å": 0.0, "positions_Å": "Sc23 18.87 11.12 12.78; O74 19.23 11.01 10.78; O83 17.01 12.08 12.01; O100 17.41 9.79 13.26; O101 19.23 13.15 13.15; O104 20.63 10.08 13.15"}, {"state": "TiF₄", "formula": "TiF₄", "bonded_neighbours_Å": {"Ti1": "F4 1.75, F5 1.75, F3 1.75, F2 1.75"}, "bader_charges_e": {"Ti1": 2.42, "F5": -0.61}}, {"state": "the surface with 1 Ti in place of its Sc atom, and 1 F adsorbed", "formula": "Sc₄₇TiO₇₂F", "other_starts_relaxed_by_dft_lie_higher_by_eV": [0.16, 0.19, 0.2], "bonded_neighbours_Å": {"Ti120": "O99 1.85, O100 1.89, O73 1.90, O103 1.93, O82 2.13"}, "bonds_that_tie_it_to_the_surface_Å": {"Ti120": [1.85, 1.89, 1.9, 1.93, 2.13]}, "ligands'_bonds_to_metal_atoms_Å": ["F: F121–Sc22 2.20, F121–Sc26 2.12"], "bader_charges_e": {"Ti120": 2.29, "F121": -0.82}, "gap_eV": {"r²SCAN+rVV10": 3.88, "HSE06-D3(BJ)": 5.1}, "band_edges_from_the_vacuum_eV": {"r²SCAN+rVV10": {"highest_filled": -6.58, "lowest_empty": -2.7}, "HSE06-D3(BJ)": {"highest_filled": -7.26, "lowest_empty": -2.16}}, "dipole_e_Å": -0.17, "positions_Å": "Sc22 15.64 10.83 12.85; Sc26 17.24 13.90 12.67; O73 19.28 10.99 10.77; O82 17.10 11.94 11.81; O99 17.61 9.91 13.23; O100 19.19 12.91 13.11; O103 20.51 10.16 13.04; Ti120 18.88 11.11 12.63; F121 16.01 12.71 13.93"}, {"state": "ScF₃", "formula": "ScF₃", "bonded_neighbours_Å": {"Sc1": "F3 1.84, F4 1.84, F2 1.84"}, "bader_charges_e": {"Sc1": 2.16, "F2": -0.72, "F3": -0.72, "F4": -0.72}, "homo_lumo_gap_eV": {"r²SCAN+rVV10": 6.52, "HSE06-D3(BJ)": 7.81}, "positions_Å": "Sc1 8.04 7.69 8.22; F2 8.11 6.92 6.55; F3 6.82 7.09 9.46; F4 9.18 9.08 8.65"}]}, "run_times": ["r²SCAN+rVV10 relaxation in our DFT code, with the learned potential PET-MAD choosing the steps, 5 runs (120 to 121 atoms): 40 to 159 s each on 16 vCPUs (AMD EPYC, Intel Xeon).", "r²SCAN+rVV10 single point in our DFT code, with a search for lower electronic states, 5 runs (120 to 121 atoms): 96 to 297 s each on 16 vCPUs (AMD EPYC, Intel Xeon).", "search for low forms with the learned potential PET-MAD and D3(BJ), 4 runs (121 to 122 atoms): 2,216 to 4,020 s each on 16 vCPUs (AMD EPYC).", "search for low forms with the learned potential PET-MAD and D3(BJ) (120 atoms): 2,030 s on 32 vCPUs (Intel Xeon).", "rev-vdW-DF2 single point in our DFT code, with a search for lower electronic states, 2 runs (120 to 121 atoms): 44 to 90 s each on 16 vCPUs (AMD EPYC, Intel Xeon 6975P-C).", "RPBE single point in our DFT code, with a search for lower electronic states, 2 runs (120 to 121 atoms): 34 to 76 s each on 16 vCPUs (AMD EPYC, Intel Xeon 6975P-C).", "HSE06-D3(BJ) single point in our DFT code, with a search for lower electronic states (120 atoms): 22 s on one H200.", "ωB97M-V single point in our DFT code, with a search for lower electronic states (120 atoms): 44 s on one H200.", "search for a molecule's low forms with the learned potential OrbMol-v2, 2 runs (4 to 5 atoms): 13 s each on 8 vCPUs (AMD EPYC, Intel Xeon).", "r²SCAN+rVV10 relaxation of a molecule in our DFT code, with the learned potential OrbMol-v2 choosing the steps, 2 runs (4 to 5 atoms): 16 to 35 s each on 16 vCPUs (AMD EPYC).", "r²SCAN+rVV10 single point of a molecule in our DFT code, with a search for lower electronic states, 2 runs (4 to 5 atoms): 37 to 60 s each on 8 vCPUs (AMD EPYC).", "rev-vdW-DF2 single point of a molecule in our DFT code, with a search for lower electronic states, 2 runs (4 to 5 atoms): 20 to 32 s each on 8 vCPUs (AMD EPYC).", "RPBE single point of a molecule in our DFT code, with a search for lower electronic states, 2 runs (4 to 5 atoms): 9 to 19 s each on 8 vCPUs (AMD EPYC).", "HSE06-D3(BJ) single point of a molecule in our DFT code, with a search for lower electronic states (5 atoms): 11 s on one H200.", "ωB97M-V single point of a molecule in our DFT code, with a search for lower electronic states (5 atoms): 10 s on one H200.", "HSE06-D3(BJ) single point in our DFT code, with a search for lower electronic states (121 atoms): 21 s on one H100.", "ωB97M-V single point in our DFT code, with a search for lower electronic states (121 atoms): 57 s on one H100.", "HSE06-D3(BJ) single point of a molecule in our DFT code, with a search for lower electronic states (4 atoms): 24 s on 8 vCPUs (AMD EPYC).", "ωB97M-V single point of a molecule in our DFT code, with a search for lower electronic states (4 atoms): 60 s on 8 vCPUs (AMD EPYC)."]}